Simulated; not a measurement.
{"formula": "TlVPS5", "space_group": "C2/m", "property": "relaxed structure and formation energy", "method": {"name": "r²SCAN", "program": "our DFT code", "known_error": "On compounds other than oxides and halides in our tests, it missed measured formation enthalpies by 0.06 eV per atom and volumes by 1.6% on average. Its competing phases and elements may have used any of our builds. Put on one zero, their energies agreed within 0.13 meV per atom in nine of ten, but about one magnetic run in fifty ended in another state."}, "notes": ["A learned potential took the relaxation's first steps, and DFT finished it. No distortion of lower symmetry was looked for, except any that an order of spins or orbitals brings, so the crystal may be unstable against one.", "The values with spin–orbit coupling rest on a further run, with no atom moved and the spins started along c. All the others leave it out. In our tests on six compounds, our DFT code and VASP differed by 0.01 eV per atom on average in the coupling's effect on the formation energy.", "The hull is built from a list of measured and predicted phases of these elements, in the same method. Most of those were relaxed by a learned potential and then loosely by DFT, which in a few left the potential's cell as it was.", "In our tests the cohesive energies of 22 transition metals missed by 0.4 eV per atom on average, and a compound carries its elements' errors in proportion.", "Without spin–orbit coupling, which lowers free atoms of Tl, Pb, Bi and Po, the cohesive energy is too high.", "A label such as S1 counts that element's sites, in the structure's order.", "Our list of phases has no other structure of this formula, so none was compared.", "r²SCAN can choose the wrong magnetic order, or give one to a crystal that really has none."], "caution": "Some of these results are doubtful; see the notes after them.", "values": {"formation_energy_eV_per_atom": -0.672, "energy_above_hull_meV_per_atom": 0, "cohesive_energy_eV_per_atom": 3.79, "band_gap_eV": 0.17, "gap_is_direct": false, "least_direct_gap_eV": 0.47, "density_g_per_cm3": 3.77, "volume_Å3_per_atom": 24.59, "magnetic_order": "ferromagnetic", "kind_of_order_is_decided_in_this_method": false, "net_moment_μB_per_formula_unit": 1.0, "formation_energy_with_spin_orbit_eV_per_atom": -0.652, "band_gap_with_spin_orbit_eV": 0.17, "dimensions_of_bonding": 3, "is_polar": false, "nearest_neighbours_Å": {"P–S": 1.98, "V–S": 2.23, "Tl–S": 3.19}, "neighbours": {"Tl": "8 S at 3.19 to 3.80 Å [4 more S at 4.46 to 4.48 Å]", "V": "6 S (2 at 2.23, 2 at 2.41 and 2 at 2.60 Å) and 1 V at 2.92 Å [VS₆ octahedron, uneven bonds, angles 80 to 103°]", "P": "4 S (1 at 1.98, 2 at 2.05 and 1 at 2.07 Å)", "S1": "2 V at 2.23 Å (82° apart) and 1 Tl at 3.34 Å", "S2": "1 P at 1.98 Å and 4 Tl (1 at 3.19, 1 at 3.46 and 2 at 3.49 Å)", "S3": "1 P at 2.07 Å, 2 V at 2.60 Å and 1 Tl at 3.80 Å", "S4": "1 P at 2.05 Å, 1 V at 2.41 Å (P–S–V 92°) and 1 Tl at 3.19 Å"}, "shortest_distances_of_other_pairs_Å": {"Tl–P": 3.77}, "lowest_mixture_of_other_formulas": [{"formula": "Tl4VP2S9", "space_group": "Pna2_1", "share_of_atoms": 0.5, "formation_energy_eV_per_atom": -0.616, "structure_is_by_analogy": true}, {"formula": "V2P4S13", "space_group": "P-1", "share_of_atoms": 0.253, "formation_energy_eV_per_atom": -0.525, "structure_is_from": "the Materials Project"}, {"formula": "V5S8", "space_group": "C2/m", "share_of_atoms": 0.126, "formation_energy_eV_per_atom": -1.2, "structure_is_from": "the Materials Project"}, {"formula": "V2PS10", "space_group": "P2_12_12", "share_of_atoms": 0.121, "formation_energy_eV_per_atom": -0.586, "structure_is_by_analogy": true}], "energy_above_that_mixture_meV_per_atom": -10}, "structure": {"cell": {"a": 17.8, "b": 6.884, "c": 6.534, "beta": 100.65}, "sites": [["Tl", "4i", 0.2186, 0, 0.2217], ["V", "4g", 0, 0.2121, 0], ["P", "4i", 0.368, 0, 0.778], ["S", "4i", 0.065, 0, 0.842], ["S", "4i", 0.2545, 0, 0.7185], ["S", "4i", 0.4179, 0, 0.0906], ["S", "8j", 0.0833, 0.2602, 0.3316]], "relaxed_in": "r²SCAN", "before_relaxation": {"source": "a guess, made by putting other elements into another crystal's structure, and relaxing or resizing it with learned potentials", "space_group": "C2/m", "cell": {"a": 17.836, "b": 6.862, "c": 6.564, "beta": 101.27}, "sites": [["Tl", "4i", 0.2188, 0, 0.2161], ["V", "4g", 0, 0.2095, 0], ["P", "4i", 0.3704, 0, 0.7755], ["S", "4i", 0.0687, 0, 0.8492], ["S", "4i", 0.2572, 0, 0.7088], ["S", "4i", 0.4179, 0, 0.0871], ["S", "8j", 0.0817, 0.2587, 0.3315]]}}, "notes_on_the_results": {"notes": ["Through its 8 S, Tl shares edges with 4 Tl, 2 V and 3 P, and corners with 4 Tl, 2 V and 1 P. Through its 6 S, V shares edges with 2 Tl, 2 V and 2 P, and corners with 2 Tl. Through its 4 S, P shares edges with 3 Tl and 2 V, and a corner with 1 Tl.", "The formation energy is relative to hcp Tl, bcc V, black P (measured enthalpies usually start from red P or else from white P, which lies higher) and orthorhombic S₈.", "The relaxed crystal is itself among the listed phases, one built by analogy with a form of TlTiPS₅.", "The magnetic order is undecided, since the lowest states are too close to rank with confidence.", "The band gap is indirect, from the zone-boundary point k = (0, 0, 0.5) to the zone-boundary point k = (0.5, 0.5, −0.5). Both edges of the gap belong to the majority spin. The least direct gap within one spin lies at a point near k = (0, 0.14, 0.5). Here k is in the reciprocal axes of the conventional cell.", "Spin–orbit coupling changes the gap by at most a third, and on average narrows the direct gaps by under a third of the least one, so the bands are taken not to be inverted by it.", "Calculated moments can open a gap as narrow as this crystal's in one that is really a metal, as r²SCAN's do in TaSe₂, though a real gap may also be wider."]}, "run_times": {"relaxation_and_ground_state": ["The learned potential PET-OMat, first guess at the structure, which DFT may not use (16 atoms): 14 s on 4 vCPUs (AMD EPYC).", "Our DFT code, r²SCAN single point, 2 runs (16 atoms): 17 s (60 k-points, light settings) and 22 s (24 k-points, spin-polarised) on 4 vCPUs (Intel Xeon).", "Our DFT code, r²SCAN single point, 17 runs (spin-polarised): from 6 s (16 atoms, 60 k-points, light settings) to 65 s (64 atoms, 15 k-points, light settings) on 16 vCPUs, summing to 5.7 min.", "Our DFT code, r²SCAN relaxation, 5 runs: from 13 s (32 atoms, 60 k-points, spin-polarised, 2 steps) to 60 s (16 atoms, 50 k-points, spin-polarised, 10 steps) on 16 vCPUs, summing to 2.4 min.", "Our DFT code, r²SCAN single point with band energies, 3 runs (16 atoms, spin-polarised): from 15 s (32 k-points, bands at 18 k-points) to 30 s (120 k-points, bands at 37 k-points) on 16 vCPUs, summing to 67 s.", "Our DFT code, r²SCAN+SOC single point with band energies, 2 runs (16 atoms, 32 k-points): 24 s (with a search for the band edges over many further k-points) and 57 s (bands at 18 k-points) on 16 vCPUs.", "Together these used 2.9 vCPU-hours."]}}